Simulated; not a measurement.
{"formula": "K4Zr5O12", "space_group": "P-3m1", "property": "spin–orbit splittings at the band edges", "method": {"name": "r²SCAN with spin–orbit coupling", "program": "dft", "known_error": "In our tests on 11 semiconductors with no atom heavier than tellurium, r²SCAN's split-off energies were typically 5% under the measured ones (in Carrier and Wei, arXiv:cond-mat/0403409), while its gaps are usually too narrow, and its spin splittings have had only one test against measurement (Sakano et al., arXiv:1205.3005)."}, "notes": ["The bands, and so the gap, were made self-consistent with spin–orbit coupling, with no atom moved.", "The crystal has an inversion, which with time reversal keeps every level twofold, so no band's spins are split.", "The remaining notes are on the crystal's structure and ground state.", "The gap in r²SCAN is typically 20 to 30% too narrow, by our tests."], "values": {"r²SCAN_gap_without_the_coupling_eV": 3.69, "r²SCAN_gap_with_the_coupling_eV": 3.69, "valence_top_at": "Γ", "conduction_bottom_at": "Γ", "valence_spin_splitting_meV": 0, "valence_spin_splitting_coefficient_α_eV_Å": 0, "conduction_spin_splitting_meV": 0, "conduction_spin_splitting_coefficient_α_eV_Å": 0}, "structure": {"cell": {"a": 5.829, "c": 10.462}, "sites": [["K", "2c", 0, 0, 0.3213], ["K", "2d", "1/3", "2/3", 0.1127], ["Zr", "1a", 0, 0, 0], ["Zr", "2d", "1/3", "2/3", 0.4759], ["Zr", "2d", "1/3", "2/3", 0.7836], ["O", "6i", 0.165, 0.835, 0.8785], ["O", "6i", 0.4905, 0.5095, 0.6226]], "relaxed_in": "r²SCAN", "starting_structure": "a measured one from the Crystallography Open Database"}, "ground_state": {"method": "r²SCAN", "program": "dft", "energy_above_hull_meV_per_atom": 0, "magnetic_order": "none"}, "notes_on_the_results": {"notes": ["Without the coupling, neither edge is a threefold level that lies clear of the other bands, so no split-off energy is given."]}, "run_times": {"this_property": ["r²SCAN+SOC single point with band energies (21 atoms, 36 k-points, with a search for the band edges over many further k-points): 15 s on 16 vCPUs (AMD EPYC)."]}}